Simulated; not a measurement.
{"formula": "Li2CoSnO4", "space_group": "C2", "property": "electric field gradients and quadrupole couplings", "method": {"name": "r²SCAN+U (U = 2.3 eV on Co)", "program": "dft", "known_error": "In our tests on 74 crystals, none a known magnet or with a U, 83 quadrupole couplings lay typically 10% from the measured ones, but small ones can be far off, and in four salts with nearly degenerate d orbitals Fe's Mössbauer splittings were mostly 1.6 to 3 times too large."}, "notes": ["The gradients are for atoms at rest. Vzz is the tensor's principal value of largest size. A coupling is the size of eQVzz/h, for the isotope's tabulated quadrupole moment Q (Stone, IAEA, INDC(NDS)-0833, 2021). A site's number counts its element's sites in the structure's order.", "Spin–orbit coupling is left out, which can move the gradients at and beside Sn. In our tests it moved some heavy elements' by next to nothing, and Bi's in Bi₂Se₃ by over half.", "The gradients are those of the magnetic state, whose order, uneven filling of the orbitals or slight distortion can give a site a gradient or an asymmetry that the structure's symmetry forbids. Where it makes a site's atoms differ, the largest is given. An NQR line leaves out the hyperfine field of that order, which would split it.", "The remaining notes are on the crystal's structure and ground state.", "In our tests on oxides, the gap in r²SCAN with a U missed measured ones by 0.5 eV on average, and was about as often too wide as too narrow.", "r²SCAN+U can choose the wrong magnetic order, or give one to a crystal that really has none.", "With a U, an order of the d orbitals can distort a crystal far more than it really does."], "caution": "The crystal's structure or ground state is in some doubt; see the notes after the results.", "values": {"sites": {"Li1": {"Vzz_1e21_V_per_m2": 0.181, "asymmetry": 0.02, "isotope": "7Li", "quadrupole_coupling_size_MHz": 0.175, "highest_NQR_line_MHz": 0.088}, "Li2": {"Vzz_1e21_V_per_m2": 0.154, "asymmetry": 0.02, "isotope": "7Li", "quadrupole_coupling_size_MHz": 0.149, "highest_NQR_line_MHz": 0.075}, "Co": {"Vzz_1e21_V_per_m2": -12.9, "asymmetry": 0.41, "Vzz_axis": "at 82° to its shortest bond (to O)", "isotope": "59Co", "quadrupole_coupling_size_MHz": 131, "highest_NQR_line_MHz": 27.6}, "Sn": {"Vzz_1e21_V_per_m2": -13.2, "asymmetry": 0.0}, "O1": {"Vzz_1e21_V_per_m2": -6.16, "asymmetry": 0.67, "isotope": "17O", "quadrupole_coupling_size_MHz": 3.82, "highest_NQR_line_MHz": 1.07}, "O2": {"Vzz_1e21_V_per_m2": 8.06, "asymmetry": 0.34, "isotope": "17O", "quadrupole_coupling_size_MHz": 4.99, "highest_NQR_line_MHz": 1.46}}}, "structure": {"cell": {"a": 5.905, "b": 5.908, "c": 5.34, "beta": 123.4}, "sites": [["Li", "2a", 0, 0, 0], ["Li", "2b", 0, 0.7509, 0.5], ["Co", "2a", 0, 0.5009, 0], ["Sn", "2b", 0, 0.2498, 0.5], ["O", "4c", 0.2288, 0.2533, 0.9549], ["O", "4c", 0.2447, 0.4996, 0.4879]], "relaxed_in": "r²SCAN+U (U = 2.3 eV on Co)", "starting_structure": "a calculated one from the Alexandria database"}, "ground_state": {"method": "r²SCAN+U", "program": "dft", "energy_above_hull_meV_per_atom": 13, "magnetic_order": "antiferromagnetic"}, "notes_on_the_results": {"notes": ["By Löwdin's projections, Co's d orbitals hold 7.27 electrons, and dxy + dx²−y² − (dxz + dyz)/2 − dz² is −0.56, with z along the axis of Vzz. These counts move charge from anions to cations, so they compare only between sites with like neighbours, and to about 0.03 electron. A positive imbalance makes Vzz more positive, but uneven p orbitals, which aren't counted, often outweigh it.", "The remaining notes are on the crystal's structure and ground state.", "The crystal's structure is within 0.1 Å of space group I-4m2.", "The crystal's relaxation began in space group I-4m2 with 8 atoms in the primitive cell, and didn't keep that symmetry.", "The electrons with a U may settle in several states, and this is the lowest that a search found in this cell."]}, "run_times": {"this_property": ["r²SCAN+U single point with electric field gradients (16 atoms, 294 k-points, spin-polarised): 71 s on 16 vCPUs (Intel Xeon).", "r²SCAN+U single point (16 atoms, 294 k-points, spin-polarised): 1.7 min on 16 vCPUs (Intel Xeon).", "Together these used 46 vCPU-minutes."]}}